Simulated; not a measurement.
{"formula": "C17H18N2OS", "space_group": "P-1", "property": "effective masses", "method": {"name": "r²SCAN+rVV10 without spin–orbit coupling or phonons, as the bare bands' conductivity masses, averaged over each edge's carriers at 300 K", "program": "The DFT code and BoltzTraP2 26.3.1"}, "notes": ["A carrier's mass is the harmonic mean over directions.", "The distance to the next band is the least at one k-point, among the states within 0.1 eV of the edge.", "A density-of-states mass gives the effective density of states at 300 K, and can lie under the conductivity mass where a band isn't parabolic.", "Values are capped at 50 mₑ. A heavier mass is only rough, and the interpolation's noise can make it far too light.", "Coordinates of k are in the reciprocal axes of the conventional cell.", "The remaining notes are on the crystal's structure and ground state.", "In a crystal of molecules, the gap in r²SCAN+rVV10 was typically 35 to 45% narrower than by G₀W₀ in our tests."], "caution": "The crystal's structure or ground state is in some doubt; see the notes after the results.", "values": {"electron_mass_mₑ": 6.0, "electron_masses_by_direction_mₑ": {"at 9° from [110]": 2.7, "at 4° from [1−10]": 7.8, "normal to the ab plane": "over 50"}, "electron_density_of_states_mass_mₑ": 5.5, "effective_density_of_conduction_states_at_300_K_per_cm3": 3.2e+20, "conduction_bottom_at": "zone-boundary point k = (−0.5, 0.5, 0.5)", "distance_to_the_next_conduction_band_eV": 0.04, "hole_mass_mₑ": 36, "hole_masses_by_direction_mₑ": {"at 6° from [110]": 14, "at 17° from [1−10]": "over 50", "at 16° from the normal to the ab plane": "over 50"}, "hole_density_of_states_mass_mₑ": 12, "effective_density_of_valence_states_at_300_K_per_cm3": 1.1e+21, "valence_top_at": "Γ", "distance_to_the_next_valence_band_eV": 0.13}, "structure": {"cell": {"a": 7.107, "b": 8.947, "c": 12.67, "alpha": 98.11, "beta": 107.35, "gamma": 96.71}, "sites": [["C", "2i", 0.0091, 0.0642, 0.3262], ["C", "2i", 0.0299, 0.223, 0.3289], ["C", "2i", 0.0805, 0.6875, 0.6214], ["C", "2i", 0.1315, 1.0018, 0.6301], ["C", "2i", 0.1269, 0.4759, 0.8996], ["C", "2i", 0.1614, 0.2943, 0.2715], ["C", "2i", 0.1339, 0.3328, 0.9296], ["C", "2i", 0.1406, -0.0311, 0.2837], ["C", "2i", 0.2203, 0.756, 0.5785], ["C", "2i", 0.2468, 0.9137, 0.5842], ["C", "2i", 0.2711, 0.5377, 0.8575], ["C", "2i", 0.2832, 0.2501, 0.9185], ["C", "2i", 0.2899, 0.0987, 0.956], ["C", "2i", 0.4129, 0.7792, 0.1397], ["C", "2i", 0.418, 0.4542, 0.8434], ["C", "2i", 0.4281, 0.3102, 0.8736], ["C", "2i", 0.4413, 0.5082, 0.3063], ["H", "2i", 0.0101, 0.5391, 0.909], ["H", "2i", 0.0224, 0.2833, 0.963], ["H", "2i", 0.0616, 0.5647, 0.6191], ["H", "2i", 0.1497, 0.124, 0.6311], ["H", "2i", 0.1215, 0.8543, 0.303], ["H", "2i", 0.1081, -0.0413, 0.193], ["H", "2i", 0.1627, 0.0665, 0.9841], ["H", "2i", 0.2706, 0.6497, 0.8342], ["H", "2i", 0.2897, 0.0076, 0.8885], ["H", "2i", 0.2981, 0.021, 0.3223], ["H", "2i", 0.3081, 0.6871, 0.5411], ["H", "2i", 0.3346, 0.3822, 0.151], ["H", "2i", 0.3181, 0.4382, 0.4204], ["H", "2i", 0.3055, 0.7161, 0.17], ["H", "2i", 0.3319, 0.8093, 0.0597], ["H", "2i", 0.3547, 0.969, 0.5507], ["H", "2i", 0.426, 0.1034, 0.0263], ["H", "2i", 0.4791, 0.8867, 0.1996], ["O", "2i", 0.1467, 0.2443, 0.1733], ["N", "2i", 0.297, 0.4211, 0.3357], ["N", "2i", 0.4362, 0.4757, 0.1994], ["S", "2i", 0.3915, 0.3555, 0.595]], "relaxed_in": "r²SCAN+rVV10", "starting_structure": "a measured one from the Crystallography Open Database"}, "ground_state": {"method": "r²SCAN+rVV10", "program": "dft", "energy_above_hull_meV_per_atom": 147, "magnetic_order": "none"}, "notes_on_the_results": {"notes": ["Electrons, whose edge lies at the zone-boundary point k = (−0.5, 0.5, 0.5): 2.69 mₑ at 9° from [110], 7.77 at 4° from [1−10] and 280 normal to the ab plane, with a harmonic mean of 5.96. Their density-of-states mass, with all bands and valleys, is 5.46 mₑ. At the edge's own wavevector, the next band lies 0.16 eV higher. Among the states within 0.1 eV of the edge, that vertical distance falls to about 0.04 eV.", "Holes, whose edge lies at Γ: 13.8 mₑ at 6° from [110], 110 at 17° from [1−10] and 380 at 16° from the normal to the ab plane, with a harmonic mean of 35.7. Their density-of-states mass, with all bands and valleys, is 12.3 mₑ. At the edge's own wavevector, the next band lies 0.17 eV lower. Among the states within 0.1 eV of the edge, that vertical distance falls to about 0.13 eV.", "The remaining notes are on the crystal's structure and ground state.", "The crystal's relaxation moved far from the starting structure.", "Its volume ends 7% smaller than in the measured structure from which it began. The calculation leaves out thermal and zero-point expansion."], "on_the_method": {"known_error": "We have no test on crystals of molecules or on bands as narrow as its electrons' and holes', whose masses depend strongly on the functional, and whose real carriers often hop as small polarons."}}, "run_times": {"this_property": ["r²SCAN+rVV10 single point with band energies, 5 runs (78 atoms, 18 k-points): from 24 s (bands at 38 k-points) to 2.4 min (bands at 320 k-points) on 16 vCPUs (Intel Xeon), summing to 6.6 min.", "BoltzTraP2, band interpolation and Boltzmann transport (78 atoms, 7 bands, 298 irreducible k-points): 3 s on 4 vCPUs (Intel Xeon).", "Together these used 1.8 vCPU-hours."]}}